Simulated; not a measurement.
{"formula": "Y2Pt3Ge", "space_group": "R-3m", "property": "relaxed structure and formation energy", "method": {"name": "r²SCAN", "program": "our DFT code", "known_error": "On alloys and other crystals with few anions or none in our tests, it missed measured formation enthalpies by 0.05 eV per atom and volumes by 1.5% on average. Its competing phases and elements may have used any of our builds. Put on one zero, their energies agreed within 0.13 meV per atom in nine of ten, but about one magnetic run in fifty ended in another state."}, "notes": ["A learned potential took the relaxation's first steps, and DFT finished it. No distortion of lower symmetry was looked for, except any that an order of spins or orbitals brings, so the crystal may be unstable against one.", "The values with spin–orbit coupling rest on a further run, with no atom moved. All the others leave it out. In our tests on six compounds, our DFT code and VASP differed by 0.01 eV per atom on average in the coupling's effect on the formation energy.", "The hull is built from a list of measured and predicted phases of these elements, in the same method. Most of those were relaxed by a learned potential and then loosely by DFT, which in a few left the potential's cell as it was.", "In our tests the cohesive energies of 22 transition metals missed by 0.4 eV per atom on average, and a compound carries its elements' errors in proportion.", "The states at the Fermi level are averaged over about 0.1 eV.", "The formation energy is relative to hcp Y (ferromagnetic in r²SCAN, unlike the real metal; the moments lower that metal by about 40 meV per Y atom), fcc Pt and diamond Ge.", "Our list of phases has no other structure of this formula, so none was compared."], "values": {"formation_energy_eV_per_atom": -1.119, "energy_above_hull_meV_per_atom": 107, "cohesive_energy_eV_per_atom": 5.98, "band_gap_eV": 0.0, "states_at_fermi_level_per_eV_per_atom": 0.33, "unenhanced_sommerfeld_coefficient_mJ_per_K2_per_mol_of_atoms": 0.79, "density_g_per_cm3": 12.53, "volume_Å3_per_atom": 18.46, "magnetic_order": "none", "formation_energy_with_spin_orbit_eV_per_atom": -1.102, "band_gap_with_spin_orbit_eV": 0.0, "states_at_fermi_level_with_spin_orbit_per_eV_per_atom": 0.34, "dimensions_of_bonding": 3, "is_polar": false, "nearest_neighbours_Å": {"Pt–Ge": 2.64, "Y–Pt": 3.08}, "neighbours": {"Y": "9 Pt (3 at 3.08 and 6 at 3.17 Å), 4 Y (1 at 3.16 and 3 at 3.35 Å) and 3 Ge at 3.22 Å", "Pt": "2 Ge at 2.64 Å, 4 Pt at 2.75 Å and 6 Y (2 at 3.08 and 4 at 3.17 Å)", "Ge": "6 Pt at 2.64 Å and 6 Y at 3.22 Å [icosahedron]"}, "lowest_mixture_of_other_formulas": [{"formula": "YPt2", "space_group": "Cmcm", "share_of_atoms": 0.5, "formation_energy_eV_per_atom": -1.216, "structure_is_from": "our own calculations"}, {"formula": "YPtGe", "space_group": "Pmmn", "share_of_atoms": 0.5, "formation_energy_eV_per_atom": -1.237, "structure_is_by_analogy": true}], "energy_above_that_mixture_meV_per_atom": 107}, "structure": {"cell": {"a": 5.507, "c": 12.655}, "sites": [["Y", "6c", 0, 0, 0.3752], ["Pt", "9d", 0.5, 0, 0.5], ["Ge", "3a", 0, 0, 0]], "relaxed_in": "r²SCAN", "before_relaxation": {"source": "a calculated one from the Alexandria database", "space_group": "R-3m", "cell": {"a": 5.543, "c": 12.758}, "sites": [["Y", "6c", 0, 0, 0.3753], ["Pt", "9d", 0.5, 0, 0.5], ["Ge", "3a", 0, 0, 0]]}}, "notes_on_the_results": {"notes": ["The YPt₂ in the mixture lies 45 meV per atom below a measured form, which is in space group Fd-3m (COD 2310882).", "No lower state came from starting with parallel spins."]}, "run_times": {"relaxation_and_ground_state": ["The learned potential PET-MAD, first guess at the structure, which DFT may not use (6 atoms): 12 s on 4 vCPUs (AMD EPYC).", "Our DFT code, r²SCAN single point, 5 runs (6 atoms): from 6 s (80 k-points, spin-polarised) to 19 s (1,024 k-points) on 4 vCPUs, summing to 55 s.", "Our DFT code, r²SCAN relaxation (6 atoms, 7×7×7 k-mesh, 5 steps): 16 s on 4 vCPUs (Intel Xeon).", "Our DFT code, r²SCAN relaxation (6 atoms, 1,024 k-points, 3 steps): 9 s on 16 vCPUs (Intel Xeon).", "Our DFT code, r²SCAN single point with band energies (6 atoms, 500 k-points, bands at 247 k-points): 31 s on 4 vCPUs (Intel Xeon).", "Our DFT code, r²SCAN single point with density of states (6 atoms, 243 k-points, 1,944-point k-mesh for the density of states): 20 s on 4 vCPUs (Intel Xeon).", "Our DFT code, r²SCAN+SOC single point with density of states (6 atoms, 243 k-points, 1,944-point k-mesh for the density of states): 17 s on 16 vCPUs (Intel Xeon).", "Together these used 16 vCPU-minutes."]}}